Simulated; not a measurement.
{"material": "anatase TiO₂ with 4 Ga for Ti and 4 Sb for Ti in 8 formula units, in the lowest arrangement found, stress-free", "wanted": "its permittivity, soft modes and gap, as a capacitor's dielectric", "series": ["anatase TiO₂ with 4 Ga for Ti in 8 formula units, made neutral, in the lowest arrangement found, stress-free: what makes it neutral changes", "anatase TiO₂ with 4 M for Ti and 4 Sb for Ti in 8 formula units, in the lowest arrangement found, stress-free: M changes", "anatase TiO₂ with 4 Ga for Ti and 4 M for Ti in 8 formula units, in the lowest arrangement found, stress-free: M changes", "anatase TiO₂ with n times 1 Ga for Ti and 1 Sb for Ti, in the lowest arrangement found, stress-free: the share changes"], "method": "Plane-wave PAW DFT in VASP 6.6.1 (a patched build, r10), at 0 K and without spin, in a neutral periodic cell, Ga₄Sb₄O₁₆. It has a cutoff of 600 eV, mostly the GW potentials, a correction for Pulay stress, and 8 k-points, moved a quarter of a step off Γ. The learned potential PET-MAD relaxed all 6 distinct arrangements of the added and missing atoms. It then searched for distortions from 190 shaken starts, and PBEsol relaxed its lowest 3 minima and went on from the lowest. The arrangements had two searches, of which the second and longer favoured symmetric ones, and replaced the first only if PBEsol put it 3 meV per formula unit lower. As the cell repeats, its added Ga and Sb atoms form an endless network of sites under 4 Å apart. Each functional relaxed the atoms and the lattice itself, and went on downhill wherever a vibration at Γ was unstable, alone or with a strain, whose stiffness was taken from the learned potential. So only distortions with this cell's period were tried. Force constants are by central differences: along all 69 directions in PBEsol, and along the soft and polar ones (11 in r²SCAN+rVV10 and 11 in the LDA) in the others, with PBEsol's between the rest. Optical permittivities and Born charges are by perturbation theory, which VASP doesn't have for meta-GGAs. So each permittivity that is labelled r²SCAN+rVV10 has that functional's structure and forces, but PBEsol's optical part and Born charges on that structure. For fields of 1 MV/cm, the atoms are relaxed at fixed strain under the field's forces on their zero-field Born charges, with the symmetry that the field leaves. Gaps are on a finer mesh through Γ. A hybrid's is for the r²SCAN+rVV10 structure, as PBEsol's gap there plus the hybrid's change from it on a coarse mesh. The dielectric-dependent hybrid is PBE0 with its share of exact exchange set to 1 over PBEsol's mean optical permittivity there. In r²SCAN+rVV10 the force on an atom of Ga has a numerical ripple as it crosses the real-space grid. That was measured by sliding the whole crystal rigidly, at one k-point, and taken off the force constants, though some of it remains in the structure and in the values in a field. ", "definitions": "Permittivities are relative and at fixed strain, for one domain with classical ions at 0 K, and have no part from moving walls, hopping defects or carriers. a, b and c are the conventional axes of the ideal anatase structure, as this cell deforms them. Where it shears them, values along a, b and c are along the three perpendicular directions that lie nearest to them. A mean is a third of the trace. A numerical range is for every force constant being 0.1 eV/Å² stiffer or softer, and a permittivity is given as over a value where a direction that carries a dipole is too flat to resolve. The permittivity between two fields is the change in electric displacement over the change in field, each applied to the relaxed cell. An axis's soft mode is the lowest transverse vibration that gives at least a tenth of the ions' permittivity along it, or else the one that gives most. Where several give about a tenth, a slight change in the forces can change which that is. A negative frequency is an imaginary one. A polar distortion is one that allows a polarisation which the ions on their ideal sites wouldn't, and may be only a dopant's off-centring. Shifts are from the nearest ideal sites, less the anions' mean shift. Their polarisation has no part from the electrons, and includes that of the atoms that move around a dopant or vacancy, which isn't ferroelectricity. Space groups hold within 0.012 Å, and coordinations are Hoppe's effective ones. A cell's framework is the bonds of the cations on Ti's sites, up to 1.3 times each one's mean length. The cell counts as its phase while it keeps most of the ideal framework's bonds, gains few others, and keeps roughly its shape, so it may be tilted, distorted, or rebuilt around a dopant.", "known_errors": ["Against measurements, where the first method is judged by marks that were set beforehand. In these checks alone, a cell with any polar distortion counts as having a 1/ε of 0, since none of the measured crystals is ferroelectric.", "1/ε of rutile, anatase, SnO₂ and GeO₂ at room temperature, in r²SCAN+rVV10, PBEsol and the LDA: 7 values are off by a mean 27%, 31% and 21%, or with signs −23%, −31% and −19% (mark 20%). That misses.", "1/ε of rutile, titanates and BaZrO₃ under 50 K, in r²SCAN+rVV10, PBEsol and the LDA: 6 values are off by a mean 32%, 49% and 31%, or with signs −27%, −49% and −2.7% (mark 20%). That misses.", "1/ε between undoped oxides or their axes, in r²SCAN+rVV10, PBEsol and the LDA: 20 changes are off by 23%, 24% and 26% of their mean size (mark 50%); the sign is right in 20, 20 and 20 of 20 (mark 80%). That passes. Scored again afterwards, with each polar cell's own permittivity: 20 changes are off by 24%, 26% and 26% of their mean size; the sign is right in 20, 19 and 20 of 20.", "1/ε with doping or alloying, in rutile, perovskites and MgO, where Al in rutile has only a sign, in r²SCAN+rVV10, PBEsol and the LDA: 7 changes are off by 132%, 122% and 136% of their mean size (mark 50%); the sign is right in 8, 5 and 7 of 10 (mark 80%). That misses. Scored again afterwards, with each polar cell's own permittivity: 7 changes are off by 62%, 72% and 63% of their mean size; the sign is right in 8, 6 and 7 of 10.", "SrTiO₃'s permittivity between ±1 MV/cm at room temperature, from a fit that is probably extrapolated, and which of two directions in rutile a field lowers more, in r²SCAN+rVV10, PBEsol and the LDA: 1 value is off by 39%, 54% and 17%, or with signs 39%, 54% and 17% (mark 30%); the sign is right in 1, 1 and 1 of 1 (mark 100%). That misses.", "Undoped oxides' soft modes at room temperature, in r²SCAN+rVV10, PBEsol and the LDA: 11 values are off by a mean 17%, 27% and 15%, or with signs −14%, −27% and −9% (mark 15%). That misses.", "Undoped oxides' lattice constants at room temperature, in r²SCAN+rVV10, PBEsol and the LDA: 12 values are off by a mean 0.2%, 0.3% and 1.2%, or with signs −0.2%, −0.3% and −1.2% (mark 0.5%). That passes.", "Undoped oxides' optical permittivity, which for the first method is PBEsol's on its structure, in r²SCAN+rVV10, PBEsol and the LDA: 7 values are off by a mean 15%, 16% and 15%, or with signs 15%, 16% and 15% (mark 10%). That misses.", "Undoped oxides' gaps, mostly optical ones, in HSE06, the dielectric-dependent hybrid, r²SCAN+rVV10, PBEsol and the LDA: 18 values are off by a mean 8%, 6%, 29%, 42% and 40%, or with signs −2.6%, 3.0%, −29%, −42% and −40% (mark 10%); 11 changes are off by 38%, 20%, 38%, 48% and 43% of their mean size (mark 50%); the sign is right in 10, 11, 10, 9 and 10 of 11 (mark 80%). That passes.", "A ferroelectric cell's permittivity is that of one frozen domain. So a dopant or strain that makes it more polar can lower it here, and yet raise it at room temperature, by bringing the Curie point nearer. No such permittivity has a check against measurements.", "A finer k-mesh moved a soft mode's force constant by up to 0.1 eV/Å² in rutile, anatase and SrTiO₃, which is about 3% of a permittivity of 100, and 30% of one of 1,000. Equivalent axes can differ by as much. Four cases were repeated whole on finer meshes, which moved their gaps by under 1%.", "In the first 63 repeats in Quantum ESPRESSO, with other potentials, PBEsol's 1/ε differed by a median 3%. Soft crystals differed more: KTaO₃'s permittivity was about 330 here and 2,500 there, and BaO's 109 and 75.", "A doped cell is one arrangement, and not an average over them. So the arrangement, and the cell's shape, can decide the sign of a change, and of a trend with the share.", "The learned potential slightly favours polar forms. Of the first 135 cells that were searched again from another seed, two ended lower, by 1 and 4 meV per formula unit. "], "static_permittivity_along_a_b_c": {"r²SCAN+rVV10": [11.1, 11.1, 8.55], "PBEsol": [12.2, 12.2, 8.77], "LDA": [11.3, 11.3, 8.69]}, "mean_static_permittivity": {"r²SCAN+rVV10": 10.3, "PBEsol": 11.1, "LDA": 10.4}, "optical_permittivity_along_a_b_c": {"PBEsol on the r²SCAN+rVV10 structure": [4.11, 4.11, 4.16], "PBEsol": [4.2, 4.2, 4.24], "LDA": [4.08, 4.08, 4.14]}, "along b (the most polarisable axis in PBEsol)": {"static_permittivity's_numerical_range": {"r²SCAN+rVV10": [11.1, 11.2], "PBEsol": [12.1, 12.3], "LDA": [11.3, 11.4]}, "permittivity_between_fields_of_±1_MV_per_cm": {"r²SCAN+rVV10": 11.2, "PBEsol": 12.2, "LDA": 11.3}, "polarisation_gained_in_each_field_uC_per_cm2": {"r²SCAN+rVV10": [0.9, 0.9], "PBEsol": [0.99, 0.99], "LDA": [0.92, 0.92]}, "energy_stored_in_each_field_J_per_cm3": {"r²SCAN+rVV10": [0.45, 0.45], "PBEsol": [0.5, 0.5], "LDA": [0.46, 0.46]}}, "soft_mode_along_a_b_c_per_cm": {"r²SCAN+rVV10": [240, 240, 447], "PBEsol": [224, 224, 441], "LDA": [236, 236, 446]}, "its_share_of_the_ions'_permittivity": {"r²SCAN+rVV10": [0.22, 0.22, 0.74], "PBEsol": [0.25, 0.25, 0.72], "LDA": [0.25, 0.25, 0.72]}, "the_cell's_lowest_and_highest_optical_vibration_per_cm": {"PBEsol": [67, 785]}, "gap_eV": {"r²SCAN+rVV10": 2.54, "PBEsol": 1.72, "LDA": 1.95, "HSE06": 3.73, "dielectric-dependent hybrid": 4.39}, "dielectric-dependent_hybrid's_share_of_exact_exchange": 0.242, "space_group": {"r²SCAN+rVV10": "P2/c", "PBEsol": "P2/c", "LDA": "P2/c"}, "a_b_c_A": {"r²SCAN+rVV10": [3.881, 3.881, 9.567], "PBEsol": [3.901, 3.901, 9.649], "LDA": [3.859, 3.859, 9.593]}, "angles_deg": {"r²SCAN+rVV10": [89.9, 89.9, 89.9], "PBEsol": [89.9, 89.9, 89.9], "LDA": [89.9, 89.9, 89.9]}, "volume_per_formula_unit_A3": {"r²SCAN+rVV10": 36.02, "PBEsol": 36.7, "LDA": 35.72}, "what_explains_them_in_r²SCAN+rVV10": {"by_element": {"Ga": {"mean_bond_A": 1.973, "shortest_bond_A": 1.942, "coordination": 5.9, "largest_shift_A": 0.08, "mean_PBEsol_born_charge_along_a_b_c_e": [3.64, 3.64, 3.24]}, "Sb": {"mean_bond_A": 1.984, "shortest_bond_A": 1.945, "coordination": 6.0, "largest_shift_A": 0.06, "mean_PBEsol_born_charge_along_a_b_c_e": [4.51, 4.51, 4.79]}, "O": {"largest_shift_A": 0.04, "mean_PBEsol_born_charge_along_a_b_c_e": [-2.04, -2.04, -2.01]}}, "framework's_bonds": {"ideal": 48, "lost": 0, "new": 0}, "valence_edge": {"over_the_mean_potential_at_the_oxygen_cores_eV": 122.33, "elements'_shares": {"O": 0.97}}, "conduction_edge": {"over_the_mean_potential_at_the_oxygen_cores_eV": 124.87}}, "changes": {"from": "anatase TiO₂, stress-free", "1000 over the mean static permittivity": {"r²SCAN+rVV10": 76.5, "PBEsol": 71.2, "LDA": 73.3, "methods_agree_on_the_sign": "yes"}, "the permittivity between fields of ±1 MV/cm along the most polarisable axis": {"r²SCAN+rVV10": -46.1, "PBEsol": -50.4, "LDA": -41.8, "methods_agree_on_the_sign": "yes"}, "the gap, in eV": {"r²SCAN+rVV10": -0.01, "PBEsol": -0.42, "LDA": -0.16, "HSE06": 0.04, "dielectric-dependent hybrid": 0.89, "methods_agree_on_the_sign": "no"}}, "r²SCAN+rVV10_structure": {"cell_A": [[3.883, 3.883, 0.003], [3.879, -3.879, 0.0], [-0.004, -0.004, -9.567]], "fractional_positions": {"Ga": "0.0000 0.4856 0.5000; 0.2500 0.2644 0.2500; 0.7500 0.2644 0.7500; 0.5000 0.4856 0.0000", "Sb": "0.5000 0.0106 0.5000; 0.0000 0.0106 0.0000; 0.2500 0.7394 0.7500; 0.7500 0.7394 0.2500", "O": "0.9982 0.4994 0.2962; 0.0018 0.4994 0.7038; 0.0022 0.9990 0.7904; 0.5022 0.9990 0.2904; 0.2482 0.2506 0.0462; 0.2518 0.2506 0.4538; 0.4978 0.9990 0.7096; 0.9978 0.9990 0.2096; 0.2522 0.7510 0.5404; 0.2478 0.7510 0.9596; 0.4982 0.4994 0.7962; 0.7482 0.2506 0.5462; 0.7522 0.7510 0.0404; 0.7478 0.7510 0.4596; 0.7518 0.2506 0.9538; 0.5018 0.4994 0.2038"}}, "run_times": ["a search with the learned potential PET-MAD (24 atoms): 114 s on 16 vCPUs (AMD EPYC).", "a search with the learned potential PET-MAD (24 atoms): 101 s on 32 vCPUs (Intel Xeon).", "PBEsol relaxation in VASP, 4 runs (24 atoms): 86 to 206 s each on 16 vCPUs (AMD EPYC).", "PBEsol forces on displaced atoms in VASP (24 atoms): 967 s on 16 vCPUs (AMD EPYC).", "r²SCAN+rVV10 relaxation in VASP (24 atoms): 1,093 s on 16 vCPUs (AMD EPYC).", "PBEsol permittivity and Born charges by perturbation theory in VASP, 2 runs (24 atoms): 840 to 1,017 s each on 16 vCPUs (AMD EPYC).", "r²SCAN+rVV10 forces on displaced atoms in VASP, 2 runs (24 atoms): 1,044 to 1,090 s each on 16 vCPUs (AMD EPYC, Intel Xeon).", "r²SCAN+rVV10 forces on a crystal that slides across the grid in VASP, 2 runs (24 atoms): 225 to 568 s each on 16 vCPUs (AMD EPYC, Intel Xeon).", "r²SCAN+rVV10 relaxation under constant forces in VASP (24 atoms): 980 s on 16 vCPUs (Intel Xeon).", "r²SCAN+rVV10 levels on a fine mesh in VASP (24 atoms): 628 s on 16 vCPUs (AMD EPYC).", "PBEsol relaxation under constant forces in VASP (24 atoms): 140 s on 16 vCPUs (AMD EPYC).", "PBEsol levels on a fine mesh in VASP, 2 runs (24 atoms): 158 to 233 s each on 16 vCPUs (AMD EPYC, Intel Xeon).", "LDA relaxation in VASP (24 atoms): 137 s on 16 vCPUs (Intel Xeon).", "LDA forces on displaced atoms in VASP (24 atoms): 375 s on 16 vCPUs (AMD EPYC).", "LDA permittivity and Born charges by perturbation theory in VASP (24 atoms): 645 s on 16 vCPUs (AMD EPYC).", "LDA relaxation under constant forces in VASP (24 atoms): 138 s on 16 vCPUs (AMD EPYC).", "LDA levels on a fine mesh in VASP (24 atoms): 299 s on 16 vCPUs (AMD EPYC).", "HSE06 single point in VASP (24 atoms): 819 s on 32 vCPUs (AMD EPYC).", "dielectric-dependent hybrid single point in VASP (24 atoms): 626 s on 32 vCPUs (Intel Xeon)."]}